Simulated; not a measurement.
{"formula": "CH3NH3AsO2·H2O", "space_group": "P2_1", "property": "Seebeck coefficient against doping and temperature", "of": {"carriers": "electrons"}, "method": {"name": "Boltzmann equation at a constant relaxation time, on HSE06's bands with spin–orbit coupling, as our own script fitted them to its levels and r²SCAN's", "program": "The DFT code and BoltzTraP2 26.3.1", "known_error": "In our only tests with gaps over 1 eV in r²SCAN, on three oxides and TiCoSb, whose gaps reach 2.2 eV, it fell short of all 14 measured coefficients, typically by a third. Our checks add no k-points between the lines that a note describes, so a value can occasionally be off by several times what they show, above all where many bands cross near an edge, as in a supercell."}, "notes": ["Each mass is that of one parabolic band with as many electrons and the same conductivity or Seebeck coefficient.", "While one sign of carrier conducts, the coefficient depends on how the relaxation time changes with energy, and not on its length. The second set of values has scattering in proportion to the density of states, which in doped crystals missed measurements by more, nearly always falling short, and sometimes had the wrong sign.", "Doping only moves the Fermi level in the static crystal's bands, which is crude at 10²¹ per cm³. Phonon drag and polarons are left out, and whether the crystal can be so doped or so heated isn't calculated.", "The remaining notes are on the crystal's structure and ground state.", "The gap in r²SCAN+rVV10 is typically 20 to 30% too narrow, by our tests."], "caution": "Some of these results are doubtful; see the notes after them.", "structure": {"cell": {"a": 5.411, "b": 4.652, "c": 10.226, "beta": 94.47}, "sites": [["C", "2a", 0.0411, 0, 0.1603], ["H", "2a", 0.1102, 1.0002, 0.3623], ["H", "2a", 0.1212, 0.4986, 0.9097], ["H", "2a", 0.149, 0.1939, 0.1462], ["H", "2a", 0.1491, 0.6806, 0.6899], ["H", "2a", 0.1453, 0.3096, 0.6904], ["H", "2a", 0.1549, 0.8116, 0.145], ["H", "2a", 0.4206, 0.0025, 0.85], ["H", "2a", 0.4989, 0.8283, 0.9804], ["As", "2a", 0.4371, 0.4883, 0.395], ["O", "2a", 0.3004, 0.9944, 0.6877], ["O", "2a", 0.4349, 0.1094, 0.4431], ["O", "2a", 0.4859, 0.5156, 0.0635], ["N", "2a", 0.0415, 0.4964, 0.7048]], "relaxed_in": "r²SCAN+rVV10", "starting_structure": "a measured one from the Crystallography Open Database"}, "values": {"net_doping_per_cm3": [1e+18, 1e+19, 1e+20, 1e+21], "seebeck_coefficient_microvolt_per_K": {"300 K": [-634, -436, -242, -69], "600 K": [-715, -516, -320, -140], "900 K": [-759, -561, -363, -172]}, "seebeck_coefficient_with_scattering_by_density_of_states_microvolt_per_K": {"300 K": [-584, -388, -208, -53], "600 K": [-677, -479, -283, -95], "900 K": [-720, -522, -324, -134]}, "seebeck_coefficient_by_axis_microvolt_per_K": {"best conducting": {"300 K": [-645, -447, -252, -75], "600 K": [-726, -528, -331, -151], "900 K": [-770, -571, -374, -181]}, "second": {"300 K": [-615, -417, -226, -54], "600 K": [-681, -483, -285, -87], "900 K": [-713, -514, -316, -117]}, "third": {"300 K": [-569, -370, -173, 28], "600 K": [-619, -420, -220, null], "900 K": [-653, -454, -255, null]}}, "conductivity_over_relaxation_time_1e18_per_ohm_m_s": {"300 K": [0.013, 0.13, 1.3, 11], "600 K": [0.012, 0.12, 1.2, 11], "900 K": [0.011, 0.11, 1.1, 10]}, "conductivity_over_relaxation_time_by_axis_1e18_per_ohm_m_s": {"best conducting": {"300 K": [0.029, 0.29, 2.9, 27], "600 K": [0.028, 0.28, 2.8, 28], "900 K": [0.027, 0.27, 2.7, 27]}, "second": {"300 K": [0.0083, 0.083, 0.78, 6.0], "600 K": [0.0062, 0.062, 0.6, 4.7], "900 K": [0.0047, 0.047, 0.45, 3.6]}, "third": {"300 K": [0.0026, 0.026, 0.22, 0.55], "600 K": [0.0012, 0.012, 0.11, null], "900 K": [0.00069, 0.0069, 0.064, null]}}, "fermi_level_above_the_conduction_band_bottom_eV": {"300 K": [-0.12, -0.06, 0.0, 0.12], "600 K": [-0.31, -0.19, -0.06, 0.1], "900 K": [-0.51, -0.33, -0.15, 0.07]}, "conductivity_mass_in_electron_masses": {"300 K": [2.1, 2.1, 2.2, 2.5], "600 K": [2.4, 2.4, 2.4, 2.6], "900 K": [2.6, 2.6, 2.6, 2.8]}, "seebeck_mass_in_electron_masses": {"300 K": [3.0, 3.0, 3.0, 2.4], "600 K": [2.8, 2.8, 2.8, 2.8], "900 K": [2.6, 2.6, 2.6, 2.5]}, "highest_power_factor_over_relaxation_time_1e10_W_per_m_K2_s": {"300 K": 8.9, "600 K": 22, "900 K": 30}, "doping_at_that_power_factor_per_cm3": {"300 K": 3e+20, "600 K": 1e+21, "900 K": 1e+21}, "seebeck_coefficient_at_that_power_factor_microvolt_per_K": {"300 K": -165, "600 K": -140, "900 K": -172}, "gap_of_these_bands_eV": 5.13}, "ground_state": {"method": "r²SCAN+rVV10", "program": "dft", "energy_above_hull_meV_per_atom": 66, "magnetic_order": "none"}, "notes_on_the_results": {"notes": ["The bands are r²SCAN's, corrected by a fit to HSE06's own levels at 40 k-points. Near the edges the fit misses a point that is left out of it by about 1 meV, on average.", "The bands have a gap of 5.13 eV, against a gap of 4.27 eV in r²SCAN with spin–orbit coupling.", "Within 0.3 eV of their bottom, the conduction bands have minima at a point near k = (0.17, 0, 0.17) (2 valleys, in one spin–orbit branch), at the zone-boundary point k = (0, 0, 0.5) (one valley, in one spin–orbit branch, 0.02 eV higher) and at a point near k = (0, 0.35, 0.33) (2 valleys, 0.21 eV higher). Here k is in the reciprocal axes of the conventional cell. Valleys with a barrier of under 15 meV between them count as one. Where the coupling parts the spins, a valley that is named for a point may lie beside it. Where two bands cross, the interpolation can make the crossing look like a valley.", "The sums count the calculated bands' states within 1.2 eV of the band edges, with BoltzTraP2's limit on the Fermi function's argument (fd._FD_XMAX) set to 60. For the second set, our script finds the mean squared velocity at each energy in bins of 0.005 meV, on up to eight randomly shifted k-meshes.", "BoltzTraP2 interpolated the bands from 586 k-points that symmetry leaves distinct, and misses further points near the edges by about 1 meV. The crystal's lattice planes lie up to 10.2 Å apart, so each k-point near a band edge was put on a line of 12 across the zone, at right angles to those planes. As a check, the sums were repeated with lines of half as many, and with a Fourier series that is smoother from one line to the next, each time with other random shifts. That changes the given tables of Seebeck coefficients and conductivities by 2% or less, with a coefficient's size taken as at least 86 μV/K and at most 500. The values along an axis are null wherever it conducts under 2% as well as the best, since the fit's errors of a few meV can exceed the bands' own dispersion along it.", "The values without an axis are for grains of all orientations side by side. In so low a symmetry the axes are the conductivity's principal ones, which are found anew at each doping and temperature. It can conduct under 5% as well along the third as it does at best, so the coefficient there is of little use.", "The highest power factor is sought among the dopings of 10¹⁷ to 10²¹ per cm³ that give the coefficient the carriers' own sign, and leave the Fermi level within 0.5 eV of the gap. At 600 and 900 K it is still rising at one of those limits."]}, "run_times": {"this_property": ["r²SCAN single point (28 atoms, 40 k-points): 12 s on 4 vCPUs (AMD EPYC).", "r²SCAN single point (28 atoms, 168 k-points): 11 s on 16 vCPUs (AMD EPYC).", "r²SCAN single point with band energies, 3 runs (28 atoms, 40 k-points): from 8 s (bands at 33 k-points) to 13 s (bands at 85 k-points) on 16 vCPUs (AMD EPYC), summing to 33 s.", "r²SCAN+SOC single point with band energies, 5 runs (28 atoms, 40 k-points): from 8 s (bands at 8 k-points) to 93 s (bands at 122 k-points) on 16 vCPUs, summing to 2.8 min.", "Gaussian-process model of a hybrid's correction to the bands, 3 runs: 1 to 2 s each on 4 vCPUs (Intel Xeon), summing to 5 s.", "HSE06+SOC single point with band energies, 2 runs (28 atoms, 18 k-points, light settings): 84 s (bands at 18 k-points) and 6.7 min (bands at 14 k-points) on 16 vCPUs.", "r²SCAN+SOC single point with band energies, 3 runs (28 atoms, 40 k-points): from 69 s to 1.8 min (both of those: bands at 108 k-points) on 16 vCPUs (Intel Xeon), summing to 4.2 min.", "BoltzTraP2, band interpolation and Boltzmann transport, 3 runs (28 atoms, 10 bands): from 16 s (298 irreducible k-points) to 23 s (586 irreducible k-points) on 4 vCPUs (AMD EPYC), summing to 56 s.", "BoltzTraP2, band interpolation and search for valleys (28 atoms, 10 bands, 267 irreducible k-points): 3 s on 4 vCPUs (AMD EPYC).", "Together these used 4.3 vCPU-hours."]}}